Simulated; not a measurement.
{"formula": "Na2CrIr2S6", "space_group": "C2/m", "property": "Bader charges", "method": {"name": "r²SCAN, with Bader's analysis of the density", "program": "our DFT code", "known_error": "In our tests on over 100 crystals, our DFT code's and VASP's mean charges of an element differed by 0.01 e in the median, and by about 0.3 e at most, in perchlorates, where our DFT code's match a calculation with all the electrons."}, "notes": ["A Bader charge is not an oxidation state: in a salt it's usually smaller, and in an alloy it also counts how the atoms share the space.", "Our own script averages the atoms' charges, and gives any maximum of the density on a bond between two like atoms of a non-metal or metalloid to those atoms.", "Electrons between the atoms, as in an electride, count as an atom's unless the density has a maximum there.", "The values leave out spin–orbit coupling.", "The remaining notes are on the crystal's structure and ground state.", "Without a U, r²SCAN can turn an insulating sulfide or selenide with moments into a metal, as r²SCAN did GaV₄S₈ in our tests, though most such metals had no gap in HSE06 either.", "r²SCAN can give a metal moments that are too large, or that the real one lacks, and can choose the wrong order."], "structure": {"cell": {"a": 6.09, "b": 10.73, "c": 6.823, "beta": 107.56}, "sites": [["Na", "4g", 0, 0.1652, 0], ["Cr", "2c", 0, 0, 0.5], ["Ir", "4h", 0, 0.3351, 0.5], ["S", "4i", 0.2763, 0, 0.3056], ["S", "8j", 0.2314, 0.1706, 0.6916]], "relaxed_in": "r²SCAN", "starting_structure": "a calculated one from the Alexandria database"}, "values": {"mean_charges_e": {"Na": 0.86, "Cr": 1.39, "Ir": 0.66, "S": -0.74}, "mean_basin_volumes_Å3": {"Na": 9.4, "Cr": 10.0, "Ir": 15.5, "S": 25.3}}, "ground_state": {"method": "r²SCAN", "program": "our DFT code", "energy_above_hull_meV_per_atom": 71, "magnetic_order": "ferromagnetic"}, "notes_on_the_results": {"notes": ["The remaining notes are on the crystal's structure and ground state.", "The ground state's Fermi level lies about 0.4 eV below a gap of about 1.3 eV, with 1 hole between them for every 11 atoms."]}, "run_times": {"this_property": ["Our DFT code, r²SCAN single point with Bader charges (11 atoms, 8×8×8 k-mesh, spin-polarised): 41 s on 16 vCPUs (Intel Xeon)."]}}